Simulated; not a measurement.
{"formula": "ZnAlAsSe", "space_group": "R3m", "property": "Seebeck coefficient against doping and temperature", "of": {"carriers": "electrons"}, "method": {"name": "Boltzmann equation at a constant relaxation time, on HSE06's bands with spin–orbit coupling, as our own script fitted them to its levels and r²SCAN's", "program": "The DFT code and BoltzTraP2 26.3.1"}, "notes": ["BoltzTraP2 interpolated the bands from 227 k-points that symmetry leaves distinct, and misses further points near the edges by about 1 meV.", "Each mass is that of one parabolic band with as many electrons and the same conductivity or Seebeck coefficient.", "The values without an axis are for grains of all orientations side by side.", "While one sign of carrier conducts, the coefficient depends on how the relaxation time changes with energy, and not on its length. The second set of values has scattering in proportion to the density of states, which in doped crystals missed measurements by more, nearly always falling short, and sometimes had the wrong sign.", "Doping only moves the Fermi level in the static crystal's bands, which is crude at 10²¹ per cm³. Phonon drag and polarons are left out, and whether the crystal can be so doped or so heated isn't calculated.", "The remaining notes are on the crystal's structure and ground state.", "The gap in r²SCAN is typically 20 to 30% too narrow, by our tests."], "caution": "Some of these results are doubtful; see the notes after them.", "structure": {"cell": {"a": 4.011, "c": 19.629}, "sites": [["Zn", "3a", 0, 0, 0], ["Al", "3a", 0, 0, 0.496], ["As", "3a", 0, 0, 0.1234], ["Se", "3a", 0, 0, 0.6205]], "relaxed_in": "r²SCAN", "starting_structure": "a calculated one, made by putting other elements into a structure from the Materials Project or the Crystallography Open Database and relaxing it with the learned potential PET-OMat"}, "values": {"net_doping_per_cm3": [1e+18, 1e+19, 1e+20, 1e+21], "seebeck_coefficient_microvolt_per_K": {"300 K": [-248, -90, -57, null], "600 K": [-343, -167, -106, null], "900 K": [-431, -251, -157, null]}, "seebeck_coefficient_with_scattering_by_density_of_states_microvolt_per_K": {"300 K": [-199, -56, 55, null], "600 K": [-283, -106, 31, null], "900 K": [-338, -150, -1, null]}, "seebeck_coefficient_by_axis_microvolt_per_K": {"a": {"300 K": [-248, -90, -59, null], "600 K": [-344, -168, -110, null], "900 K": [-434, -254, -161, null]}, "c": {"300 K": [-248, -90, -54, null], "600 K": [-342, -165, -100, null], "900 K": [-426, -245, -148, null]}}, "conductivity_over_relaxation_time_1e18_per_ohm_m_s": {"300 K": [0.19, 1.7, 12, null], "600 K": [0.17, 1.6, 11, null], "900 K": [0.15, 1.4, 11, null]}, "conductivity_over_relaxation_time_by_axis_1e18_per_ohm_m_s": {"a": {"300 K": [0.18, 1.7, 12, null], "600 K": [0.17, 1.6, 11, null], "900 K": [0.15, 1.4, 11, null]}, "c": {"300 K": [0.2, 1.9, 13, null], "600 K": [0.19, 1.8, 12, null], "900 K": [0.16, 1.5, 11, null]}}, "fermi_level_above_the_conduction_band_bottom_eV": {"300 K": [0.0, 0.11, 0.37, null], "600 K": [-0.07, 0.08, 0.33, null], "900 K": [-0.17, 0.03, 0.29, null]}, "conductivity_mass_in_electron_masses": {"300 K": [0.15, 0.16, 0.23, null], "600 K": [0.16, 0.17, 0.25, null], "900 K": [0.19, 0.2, 0.27, null]}, "seebeck_mass_in_electron_masses": {"300 K": [0.14, 0.15, 0.42, null], "600 K": [0.15, 0.17, 0.42, null], "900 K": [0.21, 0.23, 0.47, null]}, "highest_power_factor_over_relaxation_time_1e10_W_per_m_K2_s": {"300 K": 6.2, "600 K": 23, "900 K": 50}, "doping_at_that_power_factor_per_cm3": {"300 K": 3e+20, "600 K": 4e+20, "900 K": 5e+20}, "seebeck_coefficient_at_that_power_factor_microvolt_per_K": {"300 K": -48, "600 K": -83, "900 K": -116}, "with_a_coefficient_of_at_least_100_microvolt_per_K": {"highest_power_factor_over_relaxation_time_1e10_W_per_m_K2_s": {"300 K": 1.5, "600 K": 19}, "doping_at_that_power_factor_per_cm3": {"300 K": 5e+18, "600 K": 2e+20}, "seebeck_coefficient_at_that_power_factor_microvolt_per_K": {"300 K": -134, "600 K": -100}}, "gap_of_these_bands_eV": 2.31}, "ground_state": {"method": "r²SCAN", "program": "dft", "energy_above_hull_meV_per_atom": 1, "magnetic_order": "none"}, "notes_on_the_results": {"notes": ["The bands are r²SCAN's, corrected by a fit to HSE06's own levels at 58 k-points. Near the edges the fit misses a point that is left out of it by about 1 meV, on average.", "The bands have a gap of 2.31 eV, against a gap of 1.90 eV in r²SCAN with spin–orbit coupling.", "Within 0.3 eV of their bottom, the conduction bands have minima at Γ (one valley).", "A null Seebeck coefficient at one doping is where the Fermi level would lie over 0.5 eV beyond the gap, which wasn't calculated.", "The highest power factor is sought among the dopings of 10¹⁷ to 10²¹ per cm³ that give the coefficient the carriers' own sign, and leave the Fermi level within 0.5 eV of the gap. At 600 and 900 K it is still rising at one of those limits. At 300 and 600 K its coefficient is under 100 μV/K in size, so the carriers' own conduction of heat would leave a poor thermoelectric."], "on_the_method": {"known_error": "In our only tests with gaps over 1 eV in r²SCAN, on three oxides and TiCoSb, whose gaps reach 2.2 eV, it fell short of all 14 measured coefficients, typically by a third."}}, "run_times": {"this_property": ["r²SCAN+SOC single point with band energies, 6 runs (4 atoms, 108 k-points): from 12 s (bands at 10 k-points) to 23 s (bands at 54 k-points) on 4 vCPUs, summing to 1.7 min.", "r²SCAN+SOC single point with band energies (4 atoms, 108 k-points, bands at 103 k-points): 11 s on 16 vCPUs (AMD EPYC).", "Gaussian-process model of a hybrid's correction to the bands, 3 runs: 1 to 2 s each on 4 vCPUs (AMD EPYC), summing to 4 s.", "HSE06+SOC single point with band energies, 2 runs (4 atoms, 64 k-points, light settings): 39 s (bands at 28 k-points) and 47 s (bands at 20 k-points) on 16 vCPUs (AMD EPYC).", "BoltzTraP2, band interpolation and Boltzmann transport (4 atoms, 14 bands, 227 irreducible k-points): 24 s on 4 vCPUs (AMD EPYC).", "BoltzTraP2, band interpolation and search for valleys (4 atoms, 14 bands, 227 irreducible k-points): 18 s on 4 vCPUs (AMD EPYC).", "Together these used 36 vCPU-minutes."]}}